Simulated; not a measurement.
{"formula": "TbTiGe", "space_group": "P4/nmm", "property": "magnetic ground state among collinear orders", "method": {"name": "r²SCAN", "program": "our DFT code", "known_error": "On metals with no moment on V to Ni or in an f shell in our tests, it told rightly whether a magnet has a net moment or is an antiferromagnet in 4 of 7, gave moments to 7 of 18 that have no magnetic order, and made weak magnets' moments several times too large. Its competing phases and elements may have used one too. Put on one zero, their energies agreed within 0.13 meV per atom in nine of ten, but about one magnetic run in fifty ended in another state."}, "notes": ["The moments are spins alone, and a site's is that within a sphere whose radius is about 0.4 of its atom's shortest bond.", "Tb is calculated as trivalent, with its 4f electrons held in the core, so their moment and levels are left out. Its PAW file is pslibrary's, regenerated with an added f projector that was set by agreement with VASP.", "r²SCAN can give a metal moments that are too large, or that the real one lacks, and can choose the wrong order."], "caution": "Some of these results are doubtful; see the notes after them.", "values": {"magnetic_order_without_4f_moments": "ferromagnetic", "kind_of_order_is_decided_in_this_method": true, "net_moment_without_4f_moments_μB_per_formula_unit": 0.47, "magnetisation_without_4f_moments_T": 0.087, "site_moments_without_4f_moments_μB": {"Tb": -0.17, "Ti": 0.74}, "spin_polarisation_at_fermi_level_percent_without_4f_moments": -31, "list_of_orders": [{"order": "parallel spins", "energy_meV_per_magnetic_atom": 0}, {"order": "spins opposed in none of the Ti–Ti pairs at 2.86 Å, none at 4.04 Å and half at 7.76 Å", "energy_meV_per_magnetic_atom": 21}, {"order": "spins opposed in 1/4 of the Ti–Ti pairs at 2.86 Å, half at 4.04 Å and none at 7.76 Å", "energy_meV_per_magnetic_atom": 41}, {"order": "spins opposed in none of the Ti–Ti pairs at 2.86 Å, none at 4.04 Å and all at 7.76 Å", "energy_meV_per_magnetic_atom": 46}]}, "structure": {"origin_choice": 2, "cell": {"a": 4.044, "c": 7.764}, "sites": [["Tb", "2c", 0.25, 0.25, 0.3484], ["Ti", "2a", 0.75, 0.25, 0], ["Ge", "2c", 0.25, 0.25, 0.7601]], "relaxed_in": "r²SCAN", "starting_structure": "a measured one from the Crystallography Open Database"}, "measured": ["The measured ordered moment of its Tb atoms is 9 ± 0.6 μB, at 2 K, by neutron diffraction, on a powder (Klosek, thesis, 2002). The calculation holds the 4f electrons of Tb in the core, and so leaves out their moments. The order that was measured isn't listed here, so this moment says nothing for or against the calculated order.", "An ordered moment that is measured by neutrons includes the orbital part, and in an antiferromagnet is lowered by zero-point fluctuations of the spins, while a calculated one is the spin within a sphere."], "ground_state": {"method": "r²SCAN", "program": "our DFT code", "energy_above_hull_meV_per_atom": 0}, "notes_on_the_results": {"notes": ["By their coarse meshes of k-points, the list's energies can be several meV off.", "The polarisation is averaged over about 0.1 eV, and is negative since it favours the minority spin.", "This is the lowest state found from 11 collinear starts. The list's distances and energies, per Ti, are from rougher runs with fewer k-points, on the structure relaxed from parallel spins. With the two compared states relaxed and with the full k-points, the best other state of short period lies 43 meV per Ti higher. An order that turns over less often, as with two layers up and two down, lies closer to parallel spins, at +20 meV per Ti with the full k-points, but isn't counted as the best other state. The list leaves out further states, from +77 up."]}}